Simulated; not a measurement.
{"formula": "HgGa2S4", "space_group": "I-4", "property": "the gap in a hybrid whose share of exact exchange follows the crystal's screening", "method": {"name": "a dielectric-dependent hybrid, starting from the crystal as relaxed in r²SCAN", "program": "dft", "run_in": "DD-r²SCANH with spin–orbit coupling", "in_general": "DD-r²SCANH is r²SCAN with a share 1/ε∞ of exact exchange at every range. Elements beyond Ni bring spin–orbit coupling, except beside some lanthanides. Zero-point motion, narrowing wide gaps by up to 1 eV, is omitted. Allowing for both, over 39 solids (Riemelmoser et al., 2026, Nat. Commun. 17, 8323) its mean error was 0.1 eV for gaps under 4.5 eV and 0.4 above. HSE06 rivals it only below 2 eV. The DFT code gives the permittivity and the levels, and our own scripts find the band edges among them.", "caveats": ["This hybrid has no fitted number, but its authors chose r²SCAN as its base by agreement with measured band gaps, and this crystal may have been among those compared."]}, "notes": ["The DFT code calculated the crystal as relaxed in r²SCAN, with no atom moved, in the dielectric-dependent hybrid DD-r²SCANH, which here is r²SCAN with 16.5% exact exchange at every range."], "structure": {"cell": {"a": 5.588, "c": 10.26}, "sites": [["Hg", "2a", 0, 0, 0], ["Ga", "2b", 0, 0, 0.5], ["Ga", "2c", 0, 0.5, 0.25], ["S", "8g", 0.2306, 0.2269, 0.6365]], "relaxed_in": "r²SCAN", "starting_structure": "a measured one from the Crystallography Open Database"}, "values": {"band_gap_by_DD-r²SCANH_in_eV": 3.01, "excess_of_the_least_direct_gap_over_the_band_gap_by_DD-r²SCANH_in_eV": 0, "electronic_permittivity_by_r²SCAN": 6.06}, "notes_on_the_results": {"notes": ["That share is the inverse of the electronic permittivity, which by perturbation theory in r²SCAN is 6.06, the mean of the principal values 5.85, 6.17 and 6.17.", "Band gap in DD-r²SCANH, with spin–orbit coupling: 3.01 eV, direct, at Γ. Without the coupling the band gap is 3.04 eV."]}, "run_times": {"this_calculation": ["r²SCAN DFPT permittivity and Born charges with their ground state (7 atoms, 5×5×5 k-mesh, 5×5×5 k-mesh for the density and further k-points of its own for the field's response): 23 s on 16 vCPUs (AMD EPYC).", "r²SCAN-based global hybrid single point with band energies (7 atoms, 4×4×4 k-mesh, bands at 1 k-point): 25 s on 16 vCPUs (AMD EPYC).", "r²SCAN+SOC single point with band energies (7 atoms, 36 k-points, with a search for the band edges over many further k-points): 13 s on 16 vCPUs (AMD EPYC).", "r²SCAN-based global hybrid+SOC single point (7 atoms, 4×4×4 k-mesh): 67 s on 16 vCPUs (AMD EPYC).", "Together these used 34 vCPU-minutes."]}}